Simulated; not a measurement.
{"formula": "K3Y2SbTe6", "space_group": "C2/m", "property": "relaxed structure and formation energy", "method": {"name": "r²SCAN+rVV10", "program": "dft"}, "notes": ["A learned potential took the relaxation's first steps, and DFT finished it. No distortion of lower symmetry was looked for, except any that an order of spins or orbitals brings, so the crystal may be unstable against one.", "The values with spin–orbit coupling rest on a further run, with no atom moved. All the others leave it out.", "The hull is built from a list of measured and predicted phases of these elements, in the same method. Most of those were relaxed by a learned potential and then loosely by DFT, which in a few left the potential's cell as it was.", "In our tests the cohesive energies of 22 transition metals missed by 0.4 eV per atom on average, and a compound carries its elements' errors in proportion.", "A label such as K1 counts that element's sites, in the structure's order.", "The formation energy is relative to bcc K, hcp Y (ferromagnetic in r²SCAN+rVV10, unlike the real metal; the moments lower that metal by about 40 meV per Y atom), rhombohedral Sb and trigonal Te.", "Our list of phases has no other structure of this formula, so none was compared.", "The gap in r²SCAN+rVV10 is typically 20 to 30% too narrow, by our tests.", "With spin–orbit coupling a gap in r²SCAN+rVV10 is usually too narrow, so it needn't be nearer the real one than the gap without."], "structure": {"cell": {"a": 7.752, "b": 13.426, "c": 8.488, "beta": 107.72}, "sites": [["K", "2a", 0, 0, 0], ["K", "4g", 0, 0.3336, 0], ["Y", "4h", 0, 0.1667, 0.5], ["Sb", "2d", 0, 0.5, 0.5], ["Te", "4i", 0.2383, 0, 0.7099], ["Te", "8j", 0.2359, 0.3341, 0.7101]], "relaxed_in": "r²SCAN+rVV10", "before_relaxation": {"source": "a calculated one from the Alexandria database", "space_group": "C2/m", "cell": {"a": 7.826, "b": 13.554, "c": 8.624, "beta": 107.61}, "sites": [["K", "2a", 0, 0, 0], ["K", "4g", 0, 0.3338, 0], ["Y", "4h", 0, 0.1667, 0.5], ["Sb", "2d", 0, 0.5, 0.5], ["Te", "4i", 0.2368, 0, 0.7066], ["Te", "8j", 0.235, 0.3339, 0.7068]]}}, "values": {"formation_energy_eV_per_atom": -1.312, "energy_above_hull_meV_per_atom": 1, "cohesive_energy_eV_per_atom": 3.75, "band_gap_eV": 2.11, "gap_is_direct": false, "least_direct_gap_eV": 2.22, "density_g_per_cm3": 4.67, "volume_Å3_per_atom": 35.06, "magnetic_order": "none", "formation_energy_with_spin_orbit_eV_per_atom": -1.302, "band_gap_with_spin_orbit_eV": 1.97, "least_direct_gap_with_spin_orbit_eV": 2.03, "dimensions_of_bonding": 3, "is_polar": false, "nearest_neighbours_Å": {"Sb–Te": 3.08, "Y–Te": 3.1, "K–Te": 3.48}, "neighbours": {"K1": "6 Te (4 at 3.48 and 2 at 3.50 Å) [KTe₆ octahedron, angles 79 to 101°]", "K2": "6 Te (4 at 3.48 and 2 at 3.50 Å) [KTe₆ octahedron, angles 79 to 100°]", "Y": "6 Te at 3.10 Å [YTe₆ octahedron]", "Sb": "6 Te at 3.08 Å [SbTe₆ octahedron]", "Te1": "1 Sb at 3.08 Å, 2 Y at 3.10 Å and 3 K (2 at 3.48 and 1 at 3.50 Å)", "Te2": "1 Sb at 3.08 Å, 2 Y at 3.10 Å and 3 K (2 at 3.48 and 1 at 3.50 Å)"}, "lowest_mixture_of_other_formulas": [{"formula": "KYTe2", "space_group": "R-3m", "share_of_atoms": 0.5, "formation_energy_eV_per_atom": -1.666, "structure_is_from": "the Materials Project"}, {"formula": "K3YSb2Te6", "space_group": "C2/m", "share_of_atoms": 0.5, "formation_energy_eV_per_atom": -0.961, "structure_is_from": "Alexandria"}], "energy_above_that_mixture_meV_per_atom": 1}, "notes_on_the_results": {"notes": ["Through its 6 Te, Y shares edges with 3 Y and 3 Sb. Through its 6 Te, Sb shares edges with 6 Y. That count leaves out K.", "No moments survive from a start with parallel spins.", "The band gap is indirect, from a point near k = (0.22, 0, 0) to the zone-boundary point k = (0, 1, 0). The least direct gap lies at a point near k = (0.01, 0.51, 0.01). Here k is in the reciprocal axes of the conventional cell."], "on_the_method": {"known_error": "On compounds with a large volume per atom in our tests, it missed measured formation enthalpies by 0.06 eV per atom and volumes by 1.7% on average. Its competing phases and elements may have used any of our builds. Put on one zero, their energies agreed within 0.13 meV per atom in nine of ten, but about one magnetic run in fifty ended in another state."}}, "run_times": {"relaxation_and_ground_state": ["The learned potential PET-MAD, first guess at the structure, which DFT may not use (12 atoms): 11 s on 4 vCPUs (AMD EPYC).", "r²SCAN+rVV10 single point, 2 runs (12 atoms): 13 s (18 k-points) and 39 s (3×3×3 k-mesh, spin-polarised) on 4 vCPUs (Intel Xeon).", "r²SCAN+rVV10 relaxation, 2 runs (12 atoms): 13 s (3×3×3 k-mesh, 6 steps) and 20 s (100 k-points, 2 steps) on 16 vCPUs (Intel Xeon).", "r²SCAN+rVV10 single point with band energies, 2 runs (12 atoms, 3×3×3 k-mesh): 13 s (bands at 82 k-points) and 16 s (bands at 64 k-points) on 16 vCPUs (Intel Xeon).", "r²SCAN+rVV10 single point with band energies, 2 runs (12 atoms, 3×3×3 k-mesh, bands at 15 k-points): 23 to 24 s each on 4 vCPUs (Intel Xeon).", "r²SCAN+rVV10+SOC single point with band energies, 2 runs (12 atoms, 18 k-points): 24 s (with a search for the band edges over many further k-points) and 40 s (bands at 13 k-points) on 16 vCPUs (Intel Xeon).", "Together these used 41 vCPU-minutes."]}}